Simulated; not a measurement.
{"material": "amorphous Zr₅₀Bi₃₇Ti₁₃ oxide", "nominal_atomic_percent": {"Bi": 13.14, "O": 64.48, "Ti": 4.62, "Zr": 17.76}, "how_its_cells_were_made": "The learned potential PET-MAD-S 1.6 cooled 6 melts of about 101 atoms (starting temperature 3600 to 4400 K) at 78 to 270 K/ps, with its pressure corrected to DFT's, to 45% of their starting temperature, and then to 300 K in a few ps. VASP, in r²SCAN+rVV10 without spin, then relaxed each glass's atoms and volume at 0 K. Springs kept the hot anions from pairing. So fast a quench leaves more disorder than a real glass has, and the composition may really crystallise or unmix.", "cell": "Number 2 of 6. One cell's values scatter about the glass's.", "atoms_in_the_cell": {"Bi": 12, "O": 64, "Ti": 5, "Zr": 18}, "structure": {"method": "A learned potential's quench, last relaxed in r²SCAN+rVV10 by our DFT code.", "cubic_cell_side_angstrom": 11.188, "positions_angstrom": {"Bi": [[7.88, 1.12, 10.14], [10.15, 8.45, 8.21], [2.57, 1.19, 5.81], [4.38, 4.24, 6.24], [8.72, 10.96, 2.16], [6.87, 9.22, 11.05], [6.18, 1.0, 7.13], [0.56, 4.53, 6.03], [6.1, 5.61, 2.07], [9.59, 0.47, 7.22], [10.37, 7.48, 1.81], [9.76, 3.72, 1.67]], "O": [[10.58, 2.31, 0.07], [9.13, 9.01, 3.22], [4.58, 8.91, 11.15], [4.52, 3.88, 2.4], [10.45, 5.08, 10.88], [7.89, 11.11, 8.39], [1.56, 1.44, 7.78], [1.41, 9.84, 7.26], [1.93, 1.12, 10.18], [2.23, 4.07, 7.14], [6.04, 6.4, 9.97], [2.74, 2.67, 1.03], [6.19, 0.9, 4.85], [10.9, 10.45, 9.2], [2.72, 7.08, 9.66], [8.45, 6.12, 5.91], [6.47, 1.67, 2.45], [11.01, 0.14, 2.09], [9.02, 3.79, 5.09], [3.16, 8.45, 2.82], [8.26, 6.54, 0.68], [1.26, 4.12, 9.61], [3.8, 10.43, 4.11], [6.31, 3.69, 0.23], [6.65, 9.92, 1.82], [5.91, 7.27, 5.8], [2.13, 10.66, 0.94], [8.32, 7.26, 8.88], [0.88, 10.76, 4.62], [4.7, 8.04, 8.43], [4.35, 1.82, 10.28], [9.93, 8.51, 5.69], [2.88, 9.99, 9.27], [6.8, 2.71, 8.38], [7.58, 8.83, 6.96], [0.56, 8.65, 3.16], [10.12, 5.75, 3.11], [4.59, 6.47, 3.46], [8.69, 10.56, 0.01], [8.14, 1.81, 6.35], [6.22, 9.35, 4.31], [0.72, 2.46, 5.32], [7.47, 4.25, 3.12], [8.48, 4.46, 9.43], [3.17, 7.92, 6.01], [4.04, 6.22, 0.66], [9.21, 2.09, 3.06], [7.52, 6.79, 3.54], [9.61, 0.01, 4.59], [9.64, 1.82, 8.82], [4.14, 2.27, 7.26], [3.49, 2.91, 4.76], [6.57, 5.25, 7.66], [10.45, 7.44, 10.22], [0.78, 7.14, 8.12], [1.96, 1.22, 3.08], [5.97, 10.99, 10.3], [1.2, 6.72, 0.9], [2.02, 5.19, 3.35], [4.44, 0.44, 1.53], [4.18, 4.31, 9.07], [0.42, 2.99, 2.43], [10.28, 4.13, 7.51], [6.43, 3.55, 5.67]], "Ti": [[4.42, 7.29, 10.33], [8.91, 6.18, 10.28], [10.58, 9.53, 4.42], [1.34, 10.98, 8.73], [8.61, 5.44, 4.19]], "Zr": [[5.55, 11.03, 3.19], [2.83, 6.6, 2.2], [3.84, 10.98, 10.81], [4.49, 8.19, 4.57], [4.96, 2.42, 1.06], [7.44, 2.46, 4.22], [2.56, 3.33, 2.98], [7.75, 8.2, 5.07], [11.05, 1.35, 3.82], [10.46, 3.5, 9.5], [0.95, 6.22, 10.11], [1.13, 1.36, 0.89], [2.6, 8.3, 7.86], [2.06, 10.19, 2.93], [2.82, 2.81, 8.97], [8.11, 4.05, 6.97], [6.09, 4.32, 9.52], [6.48, 7.32, 7.77]]}}, "density": {"method": "The volume that VASP's r²SCAN+rVV10 gave after the learned potential's quench.", "known_error": "It was 4% from the measured density (root mean square) in 45 oxide glasses and dense films.", "g_per_cm3": 6.42}, "thermal_conductivity": {"method": "Calculated by the harmonic theory of Allen and Feldman, in r²SCAN+rVV10 without spin, by our plane-wave PAW DFT code. That relaxed the cell's atoms again at its volume, to 0.003 eV/Å, and found its force constants by perturbation theory, at 500 eV and Γ. They were interpolated to 4×4×4 wavevectors, with the long-ranged forces of the Born charges. A mode's diffusivity sums its couplings to the others by the heat flux, and we gave that sum's delta function a Gaussian's standard deviation of 1.1 meV, which is four spacings of the lower half of the modes. The modes have Bose–Einstein statistics, and the structure is frozen at every temperature. Anharmonicity, the long free paths of sound waves, any electrons' heat and a film's interfaces are left out.", "known_error": "It usually reads low, and it failed its check on films. For about 55 bulk oxide glasses at room temperature, it gave a median 0.8 of the measured value, and 0.65 to 1.1 for eight in ten. About a quarter of those were measured as diffusivities, which we multiplied by our own heat capacities. For 19 oxide and nitride films the median was 0.8 too, but that range was 0.5 to 1.6, and it predicted the changes between one laboratory's films no better than assuming none. In–Zn and In–Ga–Zn oxides read 0.45 to 0.75, and no oxide of Hf or Zr could be checked. Other temperatures are nearly unchecked, and the cold values can be much lower still, as Si₃N₄'s was at 100 K.", "at_300_k_w_per_m_k": 0.736, "along_x_y_and_z_at_300_k_w_per_m_k": [0.766, 0.694, 0.747], "by_temperature_w_per_m_k": {"100 K": 0.361, "150 K": 0.506, "200 K": 0.611, "250 K": 0.684, "300 K": 0.736, "400 K": 0.798, "500 K": 0.833, "600 K": 0.853}}, "dielectric_response": {"method": "Perturbation theory in r²SCAN+rVV10 by our DFT code, on a shifted 2×2×2 mesh, with the ions' part from the harmonic modes at Γ. One soft mode can dominate that part in a cell.", "known_error": "These weren't themselves checked against measurements. In 356 oxide cells both constants were a median 2% above those of a method in VASP, whose static constant erred by about 25% against measured oxides. That one was 1.6 to 1.8 times too high for five of nine films with much La or Zr, and only 0.4 to 0.6 of the four highest measured constants, those of Nb₂O₅, SrTa₂O₆, LaLuO₃ and a bismuth borate.", "electronic_dielectric_constant": 4.92, "static_dielectric_constant": 26.8, "mean_born_charges_e": {"Bi": 4.21, "O": -2.58, "Ti": 4.41, "Zr": 5.13}}, "notes_on_the_results": {"remarks": ["1 of the 6 melts showed Bragg peaks at first, and ended amorphous only when cooled again, faster."]}, "run_times": ["r²SCAN+rVV10 relaxation, perturbation theory with a field and Allen–Feldman sums in our DFT code (99 atoms): 771 s on 16 vCPUs (AMD EPYC)."]}